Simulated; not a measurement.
{"formula": "Mn4BiSb3", "space_group": "Pmm2", "property": "orbital make-up of the electronic states", "method": {"name": "r²SCAN, with Löwdin's projections of the states", "program": "our DFT code", "known_error": "In our tests on 61 crystals, our DFT code and VASP agreed within 0.05 eV on a centre and 1 point on a share nine times in ten, but another choice of orbitals often changes a share by 10 to 60% of itself, and typically moves a centre by 0.1 eV, or by 0.3 for an early metal's d and 0.7 for a metal's p."}, "notes": ["Our DFT code projects the states on free atoms' orbitals, made orthogonal by Löwdin's method, and our own script averages over energy, so counts and shares are approximate.", "A shell's centre is the mean energy of the middle 80% of its filled states, over all its element's atoms, and its marks are the means around their 10% and 90% points. Its count includes its share of the bonds, so a formally empty shell has one too.", "Energies are from the Fermi level, and states are counted down to −12 eV, or −17 for Bi 6s, Bi 6p, Sb 5s and Sb 5p. A shell may have gaps between its marks, so its centre is a mean and needn't be a level. Weight in a distant band can pull a mark far out, and the centre too.", "Densities of states are of both spins, and are converged to about 5%, except beside narrow peaks and in dips. Those at the Fermi level are averaged over about 0.1 eV, so beside a steep edge they take in its tail.", "The rest of the states lies in shells that aren't named, such as most elements' outer s, or in no orbital, as between the atoms. Most metals' empty p shells aren't projected on, so their neighbours' counts and shares take in part of that weight.", "These states are calculated without spin–orbit coupling, which would split Bi 6p and Sb 5p.", "The remaining notes are on the crystal's structure and ground state.", "r²SCAN can give a metal moments that are too large, or that the real one lacks, and can choose the wrong order.", "r²SCAN's large moments on Mn made several metals' volumes over 5% too large in our tests."], "values": {"filled_shells": {"Mn 3d": {"electrons_per_atom": 5.5, "centre_eV": -3.44, "lower_mark_eV": -4.6, "upper_mark_eV": -1.6}, "Bi 6s": {"electrons_per_atom": 1.8, "centre_eV": -11.37, "lower_mark_eV": -12.2, "upper_mark_eV": -6.9}, "Bi 6p": {"electrons_per_atom": 3.7, "centre_eV": -3.08, "lower_mark_eV": -5.5, "upper_mark_eV": -1.0}, "Sb 5s": {"electrons_per_atom": 1.8, "centre_eV": -9.69, "lower_mark_eV": -10.8, "upper_mark_eV": -5.3}, "Sb 5p": {"electrons_per_atom": 3.9, "centre_eV": -3.18, "lower_mark_eV": -5.3, "upper_mark_eV": -1.0}}, "states_at_the_fermi_level_per_eV_per_atom": 0.4, "mean_states_per_eV_per_atom_in_ranges_from_the_fermi_level": {"−1.5 to 0 eV": 0.43, "−0.3 to 0 eV": 0.36, "0 to 0.3 eV": 0.43, "0 to 1.5 eV": 0.81}, "shares_at_the_fermi_level_percent": {"Mn 3d": 48, "Sb 5p": 30, "Bi 6p": 9, "Sb 5s": 2, "the rest": 11}, "states_at_the_fermi_level_per_eV_per_atom_of_its_element": {"Mn 3d": 0.39, "Bi 6s": 0.013, "Bi 6p": 0.3, "Sb 5s": 0.023, "Sb 5p": 0.32}}, "structure": {"cell": {"a": 4.191, "b": 5.869, "c": 7.251}, "sites": [["Mn", "2g", 0, 0.2533, 0], ["Mn", "2h", 0.5, 0.2541, 0.4863], ["Bi", "1a", 0, 0, 0.6607], ["Sb", "1b", 0, 0.5, 0.3288], ["Sb", "1c", 0.5, 0, 0.1586], ["Sb", "1d", 0.5, 0.5, 0.8253]], "relaxed_in": "r²SCAN", "starting_structure": "a calculated one from the Materials Project"}, "ground_state": {"method": "r²SCAN", "program": "our DFT code", "energy_above_hull_meV_per_atom": 3, "magnetic_order": "ferromagnetic"}, "notes_on_the_results": {"notes": ["Within 1.5 eV of the Fermi level the density of states, per eV and atom and averaged over about 0.1 eV, is highest (1.86) at +1.45 eV. Within 1.5 eV of the Fermi level it is lowest (0.30) at −0.35 eV."]}, "run_times": {"this_property": ["Our DFT code, r²SCAN single point with density of states (8 atoms, 270 k-points, 1,584-point k-mesh for the density of states, spin-polarised): 93 s on 16 vCPUs (AMD EPYC)."]}}